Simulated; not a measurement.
{"formula": "Bi3O2(AsO4)2", "space_group": "P-1", "property": "magnetic ground state among collinear orders", "method": {"name": "r²SCAN", "program": "dft", "known_error": "On insulators without a U in our tests, it told rightly whether a magnet has a net moment or is an antiferromagnet in 124 of 135, missed measured ordered moments by 0.4 μB on average, and gave an order to 9 of 22 that really have none. Its competing phases and elements may have used any of our builds. Put on one zero, their energies agreed within 0.13 meV per atom in nine of ten, but about one magnetic run in fifty ended in another state."}, "notes": ["The moments are spins alone, and a site's is that within a sphere whose radius is about 0.4 of its atom's shortest bond.", "A label such as Bi3 counts that element's sites, in the structure's order.", "The values with spin–orbit coupling rest on a further run, with no atom moved and the spins started along c. All the others leave it out."], "caution": "Some of these results are doubtful; see the notes after them.", "structure": {"cell": {"a": 6.956, "b": 7.224, "c": 9.451, "alpha": 111.63, "beta": 106.48, "gamma": 90.97}, "sites": [["Bi", "2i", 0.1997, 0.333, 0.4008], ["Bi", "2i", 0.2274, 0.1131, 0.9847], ["Bi", "2i", 0.2722, 0.7292, 0.1932], ["As", "2i", 0.237, 0.4647, 0.7938], ["As", "2i", 0.3111, 0.8663, 0.5999], ["O", "2i", 0.0601, 0.4785, 0.6328], ["O", "2i", 0.0977, 0.9432, 0.1076], ["O", "2i", 0.1155, 0.3435, 0.873], ["O", "2i", 0.1223, 0.8939, 0.6803], ["O", "2i", 0.2147, 0.385, 0.1884], ["O", "2i", 0.2626, 0.9273, 0.4372], ["O", "2i", 0.3546, 0.6827, 0.9477], ["O", "2i", 0.3819, 0.6335, 0.5418], ["O", "2i", 0.3963, 0.33, 0.7056], ["O", "2i", 0.4786, 0.0041, 0.2458]], "relaxed_in": "r²SCAN", "starting_structure": "a calculated one from the Alexandria database"}, "values": {"magnetic_order": "antiferromagnetic", "kind_of_order_is_decided_in_this_method": true, "net_moment_μB_per_formula_unit": 0.0, "site_moments_μB": {"Bi3": [0.08, -0.08], "O2": [0.16, -0.16], "O5": [0.27, -0.27], "O6": [0.06, -0.06], "O7": [0.06, -0.06], "O9": [0.04, -0.04], "O10": [0.04, -0.04]}, "with_spin_orbit": {"sizes_of_spin_moments_μB": {"O": {"from": 0.0, "to": 0.27}}}, "without_it_on_the_same_k_points": {"sizes_of_spin_moments_μB": {"O": {"from": 0.0, "to": 0.27}}}, "list_of_orders": [{"order": "the ground state's order (spins opposed in none of the O2–O2 pairs at 2.52 Å, all of the O2–O5 pairs at 3.03 Å, all of the O5–O5 pairs at 5.70 Å and none of the O2–O5 pairs at 6.28 Å)", "energy_meV_per_magnetic_atom": -2.4}, {"order": "spins opposed in all of the O2–O2 pairs at 2.52 Å, none of the O2–O5 pairs at 3.03 Å, all of the O5–O5 pairs at 5.70 Å and all of the O2–O5 pairs at 6.28 Å (0.3 μB on only half of the O)", "energy_meV_per_magnetic_atom": -2.1}, {"order": "spins opposed in all of the O2–O2 pairs at 2.52 Å, none of the O2–O5 pairs at 3.03 Å, all of the O5–O5 pairs at 5.70 Å and none of the O2–O5 pairs at 6.28 Å (0.3 μB on only half of the O)", "energy_meV_per_magnetic_atom": -1.9}, {"order": "parallel spins", "energy_meV_per_magnetic_atom": 0}]}, "ground_state": {"method": "r²SCAN", "program": "dft", "energy_above_hull_meV_per_atom": 59}, "notes_on_the_results": {"notes": ["By their coarse meshes of k-points, the list's energies can be several meV off.", "Spins are parallel out to 2.52 Å, and opposed in all of the O2–O5 pairs at 3.03 Å and in all at 3.11 Å. The spins form alternating (−1 1 1) layers, 1.2 to 1.5 Å apart.", "This is the lowest state found from 35 collinear starts. The list's distances and energies, per magnetic atom, are from rougher runs with fewer k-points, on the structure relaxed from parallel spins. With the full k-points, and relaxed only where that promised a gain, this state lies 2.4 meV per magnetic atom below parallel spins. Relaxing this order promised next to no gain, so its structure is the one to which the parallel start relaxed. The list leaves out further states, from −1.9 up. The atoms that count as magnetic here are 1/5 of the O.", "The ground state's band edges weren't searched for again with spin–orbit coupling, so its gap with that may be too wide.", "In r²SCAN, a gap as narrow as this crystal's is often half the real one, or less.", "By the formula's charges, its Bi has a partly filled s shell, so in the real crystal those ions may split into two valences, and have no moments. In our tests the lowest forms of BaBiO₃, SrBiO₃ and BiO₂ had two Bi sites and no moments."]}}